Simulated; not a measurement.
{"formula": "Rb3Bi3US8", "space_group": "R-3m", "property": "orbital make-up of the electronic states", "method": {"name": "r²SCAN+rVV10, with Löwdin's projections of the states", "program": "our DFT code", "known_error": "In our tests on 61 crystals, our DFT code and VASP agreed within 0.05 eV on a centre and 1 point on a share nine times in ten, but another choice of orbitals often changes a share by 10 to 60% of itself, and typically moves a centre by 0.1 eV, or by 0.3 for an early metal's d and 0.7 for a metal's p."}, "notes": ["Our DFT code projects the states on free atoms' orbitals, made orthogonal by Löwdin's method, and our own script averages over energy, so counts and shares are approximate.", "A shell's centre is the mean energy of the middle 80% of its filled states, over all its element's atoms, and its marks are the means around their 10% and 90% points. Its count includes its share of the bonds, so a formally empty shell has one too.", "Energies are from the valence-band top, and states are counted down to −12 eV, or −17 for Rb 4p, Bi 6s, Bi 6p, U 6d and S 3p. A shell may have gaps between its marks, so its centre is a mean and needn't be a level. Weight in a distant band can pull a mark far out, and the centre too.", "In reality the 5f states of U are much changed by spin–orbit coupling and by correlation, which are left out, so their figures are only a rough guide.", "The shares of the highest filled and the lowest empty state are means over any states that are degenerate with them. Those within 0.3 eV can differ, since a flatter band nearby can outweigh that state.", "The rest of the states lies in shells that aren't named, such as most elements' outer s, or in no orbital, as between the atoms. Most metals' empty p shells aren't projected on, so their neighbours' counts and shares take in part of that weight.", "The d shell of U is wide enough to take in part of the neighbours' states, so its weight in the filled states can be too high.", "These states are calculated without spin–orbit coupling, which would split Bi 6p and Rb 4p, and could mix or swap the make-up of the band edges.", "The remaining notes are on the crystal's structure and ground state.", "A partly filled 5f shell has several states in r²SCAN, and a calculation can end in one that is up to 0.1 eV per atom above the lowest, with another gap and another ranking of the magnetic orders.", "The ground state's moments on uranium are the spins alone, without the orbital moments that spin–orbit coupling brings. The real moments on uranium, and their order, may be quite different, or they may vanish.", "r²SCAN puts the filled 5f levels of uranium too high and the empty ones too low, so the real gap may be much wider than r²SCAN's.", "The ground state's band edges weren't searched for again with spin–orbit coupling, so its gap with that may be too wide. The ground state's two gaps alone don't show whether spin–orbit coupling has inverted the bands.", "With spin–orbit coupling a gap in r²SCAN+rVV10 is usually too narrow, unless the bands are inverted, so it needn't be nearer the real one than the gap without.", "r²SCAN+rVV10 can choose the wrong magnetic order, or give one to a crystal that really has none."], "caution": "The crystal's structure or ground state is in some doubt; see the notes after the results.", "structure": {"cell": {"a": 8.178, "c": 23.296}, "sites": [["Rb", "9d", 0.5, 0, 0.5], ["Bi", "9e", 0.5, 0, 0], ["U", "3a", 0, 0, 0], ["S", "6c", 0, 0, 0.2659], ["S", "18h", 0.1609, 0.8391, 0.0645]], "relaxed_in": "r²SCAN+rVV10", "starting_structure": "a calculated one from the Alexandria database"}, "values": {"filled_shells": {"Rb 4p": {"electrons_per_atom": 6.0, "centre_eV": -11.43, "lower_mark_eV": -11.8, "upper_mark_eV": -11.2}, "Bi 6s": {"electrons_per_atom": 2.0, "centre_eV": -10.51, "lower_mark_eV": -14.0, "upper_mark_eV": -3.2}, "Bi 6p": {"electrons_per_atom": 2.1, "centre_eV": null, "lower_mark_eV": null, "upper_mark_eV": -3.2}, "U 6d": {"electrons_per_atom": 2.4, "centre_eV": null, "lower_mark_eV": null, "upper_mark_eV": -1.9}, "U 5f": {"electrons_per_atom": 2.9, "centre_eV": -0.71, "lower_mark_eV": -2.4, "upper_mark_eV": 0.0}, "S 3p": {"electrons_per_atom": 4.8, "centre_eV": -2.75, "lower_mark_eV": -4.6, "upper_mark_eV": -1.6}}, "shares_within_0.3_eV_of_the_valence_band_top_percent": {"U 5f": 88, "S 3p": 9, "Bi 6p": 1, "the rest": 1}, "shares_within_0.3_eV_of_the_conduction_band_bottom_percent": {"U 5f": 76, "S 3p": 15, "Bi 6p": 4, "the rest": 5}, "shares_of_the_highest_filled_state_percent": {"U 5f": 85, "S 3p": 12, "Bi 6p": 1, "the rest": 1}, "shares_of_the_lowest_empty_state_percent": {"U 5f": 54, "Bi 6p": 18, "S 3p": 18, "the rest": 9}}, "ground_state": {"method": "r²SCAN+rVV10", "program": "our DFT code", "energy_above_hull_meV_per_atom": 3, "magnetic_order": "antiferromagnetic"}, "notes_on_the_results": {"notes": ["Part of Bi 6p lies far down, among the s bands, which pull its lower mark down to −12.5 eV, and can pull its centre too, which comes out at −4.94 eV, so neither is given as a value.", "Part of U 6d lies far down, among the s bands, which pull its lower mark down to −13.0 eV, and can pull its centre too, which comes out at −5.11 eV, so neither is given as a value.", "The highest energy at which Rb 4p holds most of the states is −11.11 eV, and the next band begins 0.20 eV above that.", "The remaining notes are on the crystal's structure and ground state.", "In its magnetic order, a distortion strains the crystal by up to 0.2%, which is averaged out in the structure that is given."]}, "run_times": {"this_property": ["Our DFT code, r²SCAN+rVV10 single point with density of states (30 atoms, 3×3×3 k-mesh, 210-point k-mesh for the density of states, spin-polarised): 4.1 min on 16 vCPUs (AMD EPYC)."]}}